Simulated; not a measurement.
{"formula": "CsMgPuTe3", "space_group": "Cmcm", "property": "effective masses", "method": {"name": "r²SCAN+rVV10 without spin–orbit coupling or phonons, as the bare bands' conductivity masses, averaged over each edge's carriers at 300 K", "program": "The DFT code and BoltzTraP2 26.3.1", "known_error": "We have no test on magnets or on bands as narrow as its electrons', whose masses depend strongly on the functional, and whose real carriers often hop as small polarons."}, "notes": ["A carrier's mass is the harmonic mean over directions.", "The distance to the next band is the least at one k-point, among the states within 0.1 eV of the edge.", "A density-of-states mass is that of one band with both spins which would hold as many carriers.", "The moments are held in their order, which a real crystal may have lost at 300 K. Another order, even of nearly the same energy, can halve or double a heavy mass.", "Values are capped at 50 mₑ. A heavier mass is only rough, and the interpolation's noise can make it far too light.", "In reality an actinide's 5f bands are much changed by spin–orbit coupling and by correlation, which are left out, so the figures for any edge that is made of them are only a rough guide.", "Coordinates of k are in the reciprocal axes of the conventional cell.", "The remaining notes are on the crystal's structure and ground state.", "A partly filled 5f shell has several states in r²SCAN, and a calculation can end in one that is up to 0.1 eV per atom above the lowest, with another gap and another ranking of the magnetic orders.", "r²SCAN+rVV10 can choose the wrong magnetic order, or give one to a crystal that really has none."], "caution": "Some of these results are doubtful; see the notes after them.", "values": {"electron_mass_mₑ": 4.9, "electron_masses_by_direction_mₑ": {"along c": 2.3, "along a": 5.8, "along b": "over 50"}, "electron_density_of_states_mass_mₑ": 4.7, "effective_density_of_conduction_states_at_300_K_per_cm3": 2.5e+20, "conduction_bottom_at": "zone-boundary point k = (0.5, 0.5, 0)", "distance_to_the_next_conduction_band_of_its_spin_eV": 0.02, "distance_to_the_conduction_bottom_of_the_other_spin_eV": 1.49, "hole_mass_mₑ": 0.71, "hole_masses_by_direction_mₑ": {"along c": 0.29, "along a": 1.3, "along b": 14}, "hole_density_of_states_mass_mₑ": 0.77, "effective_density_of_valence_states_at_300_K_per_cm3": 1.7e+19, "valence_top_at": "Γ", "distance_to_the_next_valence_band_of_its_spin_eV": 0.17, "distance_to_the_valence_top_of_the_other_spin_eV": 0.72}, "structure": {"cell": {"a": 4.594, "b": 16.567, "c": 12.078}, "sites": [["Cs", "4c", 0, 0.256, 0.25], ["Mg", "4c", 0, 0.5394, 0.25], ["Pu", "4a", 0, 0, 0], ["Te", "4c", 0, 0.9396, 0.25], ["Te", "8f", 0, 0.375, 0.5541]], "relaxed_in": "r²SCAN+rVV10", "starting_structure": "a calculated one from the Open Quantum Materials Database"}, "ground_state": {"method": "r²SCAN+rVV10", "program": "dft", "energy_above_hull_meV_per_atom": 0, "magnetic_order": "ferromagnetic"}, "notes_on_the_results": {"notes": ["Electrons, whose edge lies at the zone-boundary point k = (0.5, 0.5, 0): 2.30 mₑ along c, 5.79 along a and 960 along b, with a harmonic mean of 4.94. Their density-of-states mass, that of one band with both spins which would hold as many carriers as all their valleys do, is 4.68 mₑ. At the edge's own wavevector, the next band of its spin lies 0.10 eV higher. Among the states within 0.1 eV of the edge, that vertical distance falls to about 0.02 eV. The other spin's edge lies about 1.49 eV higher.", "The gap of these bands, 0.48 eV, is well under HSE06's, 1.77, so a light band's mass is probably too light.", "A check of the slopes at some points suggests that the interpolation makes the electrons about 8% too heavy.", "The remaining notes are on the crystal's structure and ground state.", "The ground state's moments on plutonium are the spins alone, without the orbital moments that spin–orbit coupling brings. The real moments on plutonium, and their order, may be quite different, or they may vanish.", "The gap depends on the magnetic order: on the k-points of the final runs in r²SCAN+rVV10, an order with opposed spins at +2.6 meV per Pu has a gap about 0.4 eV wider than the given order's.", "In r²SCAN+rVV10, a gap as narrow as this crystal's is often half the real one, or less."]}, "run_times": {"this_property": ["r²SCAN+rVV10 single point with band energies, 7 runs (12 atoms, 96 k-points, spin-polarised): from 1.9 min (bands at 1 k-point) to 5.8 min (bands at 320 k-points) on 16 vCPUs (Intel Xeon), summing to 25 min.", "BoltzTraP2, band interpolation and Boltzmann transport (12 atoms, 11 bands, 677 irreducible k-points): 16 s on 4 vCPUs (Intel Xeon).", "Together these used 6.8 vCPU-hours."]}}